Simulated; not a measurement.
{"formula": "Zr2TaC3", "space_group": "I4/mmm", "property": "plasma frequency and Fermi velocity", "method": {"name": "r²SCAN", "program": "The DFT code and BoltzTraP2 26.3.1", "known_error": "In our tests on 28 metals, its plasma frequencies missed the measured ones by 13% in the median and were mostly too high, most of all in the magnets Fe and FeSn, at 1.7 and 2.6 times the measured."}, "notes": ["BoltzTraP2 interpolated the bands from 638 irreducible k-points. The sums over the Fermi surface are at 300 K, without spin–orbit coupling. The plasma frequency is Drude's, unscreened. All electrons are taken to have one mean free path λ, which isn't calculated. Correlations that make electrons heavier are left out."], "values": {"plasma_frequency_eV": 5.45, "rms_fermi_velocity_1e5_m_per_s": 8.19, "resistivity_times_mean_free_path_1e-16_ohm_m2": 13.6, "lowest_plasma_frequency_eV": 5.36, "highest_plasma_frequency_eV": 5.63, "resistivity_times_mean_free_path_along_best_axis_1e-16_ohm_m2": 13.0, "resistivity_times_mean_free_path_along_worst_axis_1e-16_ohm_m2": 13.9}, "structure": {"cell": {"a": 3.271, "c": 13.836}, "sites": [["Zr", "4e", 0, 0, 0.3345], ["Ta", "2a", 0, 0, 0], ["C", "2b", 0, 0, 0.5], ["C", "4e", 0, 0, 0.1614]], "relaxed_in": "r²SCAN", "starting_structure": "a calculated one from the Alexandria database"}, "ground_state": {"method": "r²SCAN", "program": "dft", "energy_above_hull_meV_per_atom": 30, "magnetic_order": "none"}, "notes_on_the_results": {"notes": ["The plasma frequency is 5.36 eV in the ab plane and 5.63 along c, with a root mean square of 5.45. On their own k-mesh, these sums have 0.21 states per eV and atom at the Fermi level.", "The resistivity times λ is 13.9 × 10⁻¹⁶ Ω m² in the ab plane and 13.0 along c, with a harmonic mean of 13.6.", "The remaining notes are on the crystal's structure and ground state.", "The crystal lies 30 meV per atom above another structure of this formula, one from our own calculations in space group C2/m."]}, "run_times": {"this_property": ["r²SCAN single point with band energies, 5 runs (6 atoms, 576 k-points): from 5 s (bands at 108 k-points) to 14 s (bands at 638 k-points) on 4 vCPUs, summing to 52 s.", "BoltzTraP2, band interpolation and Boltzmann transport, 3 runs (6 atoms, 6 bands): from 9 s (108 irreducible k-points) to 12 s (638 irreducible k-points) on 4 vCPUs (Intel Xeon), summing to 30 s.", "Together these used 5.5 vCPU-minutes."]}}